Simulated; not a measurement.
{"formula": "La4SnSb2", "space_group": "I-42d", "property": "Bader charges", "method": {"name": "r²SCAN+rVV10, with Bader's analysis of the density", "program": "our DFT code", "known_error": "In our tests on over 100 crystals, our DFT code's and VASP's mean charges of an element differed by 0.01 e in the median, and by about 0.3 e at most, in perchlorates, where our DFT code's match a calculation with all the electrons."}, "notes": ["A Bader charge is not an oxidation state: in a salt it's usually smaller, and in an alloy it also counts how the atoms share the space.", "Our own script averages the atoms' charges, and gives any maximum of the density on a bond between two like atoms of a non-metal or metalloid to those atoms.", "Electrons between the atoms, as in an electride, count as an atom's unless the density has a maximum there.", "The values leave out spin–orbit coupling."], "values": {"mean_charges_e": {"La": 1.33, "Sn": -1.83, "Sb": -1.74}, "mean_basin_volumes_Å3": {"La": 25.8, "Sn": 42.2, "Sb": 41.8}}, "structure": {"cell": {"a": 9.708, "c": 9.724}, "sites": [["La", "16e", 0.0695, 0.1789, 0.3039], ["Sn", "4a", 0, 0, 0], ["Sb", "8d", 0.3751, 0.25, 0.125]], "relaxed_in": "r²SCAN+rVV10", "starting_structure": "a calculated one from the Materials Project"}, "ground_state": {"method": "r²SCAN+rVV10", "program": "our DFT code", "energy_above_hull_meV_per_atom": 1, "magnetic_order": "none"}, "run_times": {"this_property": ["Our DFT code, r²SCAN+rVV10 single point with Bader charges (14 atoms, 192 k-points): 28 s on 16 vCPUs (AMD EPYC)."]}}